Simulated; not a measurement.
{"formula": "GaGeTe", "space_group": "R-3m", "property": "point defect", "of": {"defect": "As on Te's site"}, "method": {"name": "r²SCAN+rVV10 supercell at one k-point, searched from several starting structures in PBEsol, corrected for its size, and set against HSE06's band edges", "program": "VASP 6.6.1, with our DFT code for the band edges and the permittivity, and pydefect 0.10.1 for the correction", "known_error": "Twenty-four acceptors' levels were 0.26 eV from measured ones on average, and mostly too deep; formation energies were 0.5 eV off for Schottky and Frenkel pairs, nearly all in halides, and a like calculation of neutral oxygen vacancies was 0.8 eV off."}, "notes": ["Charges from +1 to −1 were calculated, in a supercell of 48 atoms whose images lie 10.7 Å apart. There, at one mean-value k-point, away from Γ, VASP relaxed seven defect structures with PBEsol, and then, with r²SCAN+rVV10, the best at each charge that the defect held. A relaxation stops, often at its first step in the second functional, once it is predicted to gain under 4 meV more in the first or 8 meV in the second, and that gain is counted. One that runs out of steps may have up to 50 meV left. The size correction (after Kumagai and Oba) uses a static permittivity of 8.3 to 12.7 by axis, from our DFT code's perturbation theory with r²SCAN. That functional gives this crystal a direct gap of only 0.55 eV, so the permittivity is a rough one, from a coarse k-mesh that avoids the points of high symmetry.", "Only the nearest neighbours are listed, so longer bonds may be left out.", "The remaining notes are on the crystal's structure and ground state.", "Without spin–orbit coupling, a narrow gap in r²SCAN+rVV10 of a compound of Sb, Te, Hg or Tl can be too wide as well as too narrow."], "caution": "Some of these results are doubtful; see the notes after them.", "structure": {"cell": {"a": 4.05, "c": 35.078}, "sites": [["Ga", "6c", 0, 0, 0.2472], ["Ge", "6c", 0, 0, 0.178], ["Te", "6c", 0, 0, 0.3835]], "relaxed_in": "r²SCAN+rVV10", "starting_structure": "a calculated one from the Materials Project"}, "values": {"host_band_gap_eV": 0.9, "stable_charges": [0, -1], "transition_levels": [{"charges": "0/-1", "above_valence_band_eV": 0.03, "below_conduction_band_eV": 0.87, "kind": "shallow acceptor"}], "formation_energy_with_fermi_level_at_valence_band_top_eV": {"0": 0.64, "-1": 0.66}, "formation_energy_with_fermi_level_in_mid_gap_eV": 0.21, "growth_for_these_energies": {"favours_the_defect": "most", "chemical_potentials_from_elements_at_0_K_eV": {"As": -0.28, "Te": -0.24}, "in_equilibrium_with": ["elemental Ge", "solid GaAs from the Materials Project"]}}, "ground_state": {"method": "r²SCAN+rVV10", "program": "our DFT code", "energy_above_hull_meV_per_atom": 0, "magnetic_order": "none"}, "notes_on_the_results": {"notes": ["Aligned by the mean electrostatic potential, HSE06's valence-band top lies 0.15 eV below r²SCAN+rVV10's, and its conduction-band bottom 0.20 eV above r²SCAN+rVV10's, whose gap is 0.54 eV with the supercell's settings. These values leave out spin–orbit coupling, which narrows the ground state's gap by 0.07 eV. Unless it is said below, a deep level stays put while those edges move, so its depth changes by that edge's shift.", "The level (0/−1) is shallow: no deeper state of its hole was found by a search that began in PBEsol, and a hydrogen-like model with a calculated band mass of 0.22 free-electron masses binds it by roughly 0.025 eV.", "At a charge of −1, it has 3 Ga at 2.44 Å, where Te had 3 Ga at 2.66 Å.", "These numbers aren't settled, and are only for information. With the Fermi level at the valence-band top, the formation energy came out at 2.91 eV at a charge of +1.", "With the Fermi level less than 0.23 eV below the conduction-band bottom its energy is below zero, so it would form until it had pushed the Fermi level back."]}, "run_times": {"this_property": ["Our DFT code, r²SCAN single point, 2 runs (6 atoms): 6 s (64 k-points) and 7 s (338 k-points) on 4 vCPUs (AMD EPYC).", "Our DFT code, r²SCAN single point with band energies, 3 runs (6 atoms): from 7 s (98 k-points, bands at 4 k-points) to 13 s (169 k-points, bands at 88 k-points) on 4 vCPUs (AMD EPYC), summing to 29 s.", "Our DFT code, HSE06 single point with band energies (6 atoms, 100 k-points, bands at 2 k-points): 15 min on 16 vCPUs (AMD EPYC).", "Our DFT code, r²SCAN DFPT permittivity and Born charges with their ground state (6 atoms, 64 k-points): 5.6 min on 4 vCPUs (AMD EPYC).", "Our DFT code, r²SCAN DFPT Γ-point phonons with their ground state (6 atoms, 64 k-points): 9.0 min on 4 vCPUs (AMD EPYC).", "pydefect, finite-size charge corrections, 6 runs: 2 s each on 4 vCPUs (AMD EPYC), summing to 12 s.", "Its runs, timed or not, include those on the perfect crystal, and any on an element, but not those behind its hull of competing phases."]}}